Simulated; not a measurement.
{"material": "amorphous Co₆₀Hf₁₉B₁₆Si₅", "nominal_atomic_percent": {"B": 16.0, "Co": 60.0, "Hf": 19.0, "Si": 5.0}, "how_its_cells_were_made": "The learned potential PET-OMat-S 1.0 cooled 4 melts of about 100 atoms (starting temperature 3400 to 4000 K) at 95 to 110 K/ps, with its pressure corrected to DFT's, to 45% of their starting temperature, and then to 300 K in a few ps. VASP, in r²SCAN at one k-point, with collinear spin from a ferromagnetic start, then relaxed each glass's atoms and volume at 0 K. So fast a quench leaves more disorder than a real glass has, and the composition may really crystallise or unmix.", "cell": "Number 3 of 4. One cell's values scatter about the glass's.", "atoms_in_the_cell": {"B": 16, "Co": 60, "Hf": 19, "Si": 5}, "structure": {"method": "A learned potential's quench, relaxed in r²SCAN by VASP.", "cubic_cell_side_angstrom": 10.553, "positions_angstrom": {"B": [[10.32, 8.63, 5.29], [8.59, 0.95, 4.48], [4.07, 8.8, 2.72], [10.37, 4.96, 4.45], [0.33, 6.28, 3.44], [5.41, 10.22, 2.71], [8.91, 6.21, 0.31], [6.04, 5.79, 4.79], [8.68, 0.63, 0.58], [10.41, 2.79, 1.69], [8.07, 3.56, 9.63], [6.59, 2.97, 10.43], [6.71, 9.3, 6.61], [5.41, 7.81, 10.28], [4.43, 7.13, 2.44], [2.83, 1.18, 2.84]], "Co": [[4.3, 9.37, 9.62], [5.75, 8.68, 1.5], [7.46, 4.86, 0.66], [2.26, 6.87, 3.0], [7.66, 1.52, 9.55], [9.09, 5.76, 2.51], [9.51, 7.9, 9.81], [1.08, 0.9, 1.11], [10.34, 0.02, 4.52], [7.24, 2.04, 3.17], [7.25, 6.93, 9.75], [1.5, 3.35, 0.64], [0.81, 4.99, 9.35], [10.16, 5.09, 6.61], [3.47, 3.27, 6.66], [5.56, 3.49, 1.73], [0.9, 6.86, 5.23], [1.06, 3.28, 7.42], [5.9, 8.8, 4.1], [9.89, 9.55, 1.03], [6.81, 4.86, 8.69], [2.32, 1.3, 9.67], [8.35, 9.31, 5.31], [2.31, 5.72, 7.32], [9.21, 3.52, 3.2], [1.78, 9.04, 5.47], [6.52, 7.42, 5.92], [2.46, 9.99, 7.52], [4.55, 9.33, 6.49], [4.6, 5.37, 3.36], [6.47, 0.81, 1.26], [8.12, 7.59, 1.43], [3.35, 7.95, 0.9], [7.2, 4.78, 6.11], [10.51, 9.75, 6.95], [5.78, 7.99, 8.16], [9.68, 10.28, 9.25], [5.58, 6.23, 1.0], [9.16, 5.29, 9.18], [9.6, 1.13, 2.46], [3.69, 10.44, 1.32], [6.16, 0.06, 7.96], [5.08, 1.65, 10.08], [8.21, 2.62, 1.12], [2.08, 6.86, 9.58], [8.23, 8.64, 7.75], [7.74, 2.74, 5.33], [7.06, 4.56, 3.21], [0.83, 4.51, 2.65], [4.82, 1.57, 2.87], [8.67, 3.37, 7.64], [9.88, 4.44, 0.74], [4.29, 6.43, 9.4], [10.13, 8.17, 3.35], [4.32, 1.24, 6.25], [3.83, 10.24, 4.07], [6.62, 6.88, 3.14], [3.08, 3.28, 2.93], [1.05, 2.14, 3.22], [5.17, 4.34, 10.1]], "Hf": [[10.19, 2.36, 9.72], [2.22, 4.65, 4.92], [7.22, 9.54, 10.03], [0.53, 6.95, 1.08], [1.56, 9.38, 9.94], [6.06, 2.66, 7.72], [8.69, 6.65, 4.89], [0.24, 7.36, 7.64], [1.61, 9.56, 2.78], [6.24, 0.52, 5.02], [5.15, 3.35, 4.7], [3.07, 3.71, 9.01], [2.13, 1.14, 5.28], [10.17, 2.74, 5.42], [3.19, 5.22, 1.19], [8.48, 0.73, 7.13], [4.9, 5.51, 7.01], [7.96, 9.73, 2.77], [3.84, 7.41, 4.87]], "Si": [[8.03, 6.38, 7.53], [3.23, 7.8, 7.7], [3.46, 2.25, 0.95], [4.03, 0.78, 8.32], [0.87, 1.02, 7.84]]}}, "density": {"method": "The volume that VASP's r²SCAN gave after the learned potential's quench.", "known_error": "Against 31 measured amorphous metals it was 3% high on average, and its root-mean-square error in a change was 9%.", "g_per_cm3": 10.2}}